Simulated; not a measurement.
{"formula": "Sc4Ni3Zn", "space_group": "P4/mmm", "property": "relaxed structure and formation energy", "method": {"name": "r²SCAN", "program": "dft", "known_error": "On alloys and other crystals with few anions or none in our tests, it missed measured formation enthalpies by 0.05 eV per atom and volumes by 1.5% on average. Its competing phases and elements may have used any of our builds. Put on one zero, their energies agreed within 0.13 meV per atom in nine of ten, but about one magnetic run in fifty ended in another state."}, "notes": ["A learned potential took the relaxation's first steps, and DFT finished it. No distortion of lower symmetry was looked for, except any that an order of spins or orbitals brings, so the crystal may be unstable against one.", "The hull is built from a list of measured and predicted phases of these elements, in the same method. Most of those were relaxed by a learned potential and then loosely by DFT, which in a few left the potential's cell as it was.", "In our tests the cohesive energies of 22 transition metals missed by 0.4 eV per atom on average, and a compound carries its elements' errors in proportion.", "The states at the Fermi level are averaged over about 0.1 eV.", "A label such as Ni1 counts that element's sites, in the structure's order.", "The formation energy is relative to hcp Sc (ferromagnetic in r²SCAN, unlike the real metal; the moments lower that metal by about 40 meV per Sc atom), ferromagnetic fcc Ni and hcp Zn.", "Our list of phases has no other structure of this formula, so none was compared."], "values": {"formation_energy_eV_per_atom": -0.433, "energy_above_hull_meV_per_atom": 19, "cohesive_energy_eV_per_atom": 4.38, "band_gap_eV": 0.0, "states_at_fermi_level_per_eV_per_atom": 0.69, "unenhanced_sommerfeld_coefficient_mJ_per_K2_per_mol_of_atoms": 1.63, "density_g_per_cm3": 5.38, "volume_Å3_per_atom": 16.27, "magnetic_order": "none", "dimensions_of_bonding": 3, "is_polar": false, "nearest_neighbours_Å": {"Sc–Ni": 2.73, "Sc–Zn": 2.8}, "neighbours": {"Sc": "6 Ni (4 at 2.73 and 2 at 2.80 Å), 2 Zn at 2.80 Å and 6 Sc (1 at 3.12, 4 at 3.18 and 1 at 3.33 Å)", "Ni1": "8 Sc at 2.73 Å and 6 Ni (4 at 3.18 and 2 at 3.23 Å)", "Ni2": "8 Sc at 2.80 Å, 4 Zn at 3.18 Å and 2 Ni at 3.23 Å", "Ni3": "8 Sc at 2.73 Å, 4 Ni at 3.18 Å and 2 Zn at 3.23 Å", "Zn": "8 Sc at 2.80 Å and 6 Ni (4 at 3.18 and 2 at 3.23 Å)"}, "lowest_mixture_of_other_formulas": [{"formula": "ScNi", "space_group": "Pm-3m", "share_of_atoms": 0.5, "formation_energy_eV_per_atom": -0.466, "structure_is_from": "the Materials Project"}, {"formula": "Sc2NiZn", "space_group": "P4/mmm", "share_of_atoms": 0.5, "formation_energy_eV_per_atom": -0.438, "structure_is_from": "Alexandria"}], "energy_above_that_mixture_meV_per_atom": 19}, "structure": {"cell": {"a": 4.491, "c": 6.452}, "sites": [["Sc", "4i", 0, 0.5, 0.2418], ["Ni", "1a", 0, 0, 0], ["Ni", "1b", 0, 0, 0.5], ["Ni", "1c", 0.5, 0.5, 0], ["Zn", "1d", 0.5, 0.5, 0.5]], "relaxed_in": "r²SCAN", "before_relaxation": {"source": "a calculated one from the Alexandria database", "space_group": "P4/mmm", "cell": {"a": 4.541, "c": 6.442}, "sites": [["Sc", "4i", 0, 0.5, 0.2418], ["Ni", "1a", 0, 0, 0], ["Ni", "1b", 0, 0, 0.5], ["Ni", "1c", 0.5, 0.5, 0], ["Zn", "1d", 0.5, 0.5, 0.5]]}}, "notes_on_the_results": {"notes": ["The relaxed crystal is itself among the listed phases, one from Alexandria.", "No lower state came from starting with parallel or opposed spins. The first, coarse run had moments, which died in the relaxation."]}, "run_times": {"relaxation_and_ground_state": ["The learned potential PET-OMat, first guess at the structure, which DFT may not use (8 atoms): 11 s on 4 vCPUs (AMD EPYC).", "r²SCAN single point, 9 runs (8 atoms): from 8 s (64 k-points, spin-polarised) to 13 s (256 k-points, spin-polarised, light settings) on 4 vCPUs (AMD EPYC), summing to 1.7 min.", "r²SCAN single point, 2 runs (16 atoms, 128 k-points, spin-polarised, light settings): 14 to 15 s each on 16 vCPUs (AMD EPYC).", "r²SCAN relaxation, 3 runs (8 atoms, 5 steps): from 10 s (640 k-points) to 13 s (294 k-points, spin-polarised) on 16 vCPUs (AMD EPYC), summing to 35 s.", "r²SCAN single point with band energies (8 atoms, 360 k-points, bands at 179 k-points): 16 s on 4 vCPUs (AMD EPYC).", "Together these used 26 vCPU-minutes."]}}